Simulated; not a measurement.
{"formula": "Ni3Ge", "space_group": "Pmmn", "property": "relaxed structure and formation energy", "method": {"name": "r²SCAN", "program": "dft", "known_error": "On alloys and other crystals with few anions or none in our tests, it missed measured formation enthalpies by 0.05 eV per atom and volumes by 1.5% on average. Its competing phases and elements may have used any of our builds. Put on one zero, their energies agreed within 0.13 meV per atom in nine of ten, but about one magnetic run in fifty ended in another state."}, "notes": ["A learned potential took the relaxation's first steps, and DFT finished it. No distortion of lower symmetry was looked for, except any that an order of spins or orbitals brings, so the crystal may be unstable against one.", "The hull is built from a list of measured and predicted phases of these elements, in the same method. Most of those were relaxed by a learned potential and then loosely by DFT, which in a few left the potential's cell as it was.", "In our tests the cohesive energies of 22 transition metals missed by 0.4 eV per atom on average, and a compound carries its elements' errors in proportion.", "The states at the Fermi level are averaged over about 0.1 eV.", "A label such as Ni1 counts that element's sites, in the structure's order.", "The formation energy is relative to ferromagnetic fcc Ni and diamond Ge."], "values": {"formation_energy_eV_per_atom": -0.206, "energy_above_hull_meV_per_atom": 38, "cohesive_energy_eV_per_atom": 4.67, "band_gap_eV": 0.0, "states_at_fermi_level_per_eV_per_atom": 0.57, "unenhanced_sommerfeld_coefficient_mJ_per_K2_per_mol_of_atoms": 1.33, "density_g_per_cm3": 9.37, "volume_Å3_per_atom": 11.02, "magnetic_order": "none", "dimensions_of_bonding": 3, "is_polar": false, "nearest_neighbours_Å": {"Ni–Ge": 2.46, "Ni–Ni": 2.47}, "neighbours": {"Ni1": "8 Ni (4 at 2.47, 2 at 2.48 and 2 at 2.49 Å) and 4 Ge (2 at 2.54 and 2 at 2.57 Å) [anticuboctahedron]", "Ni2": "4 Ge (1 at 2.46, 2 at 2.47 and 1 at 2.50 Å) and 8 Ni at 2.47 to 2.55 Å [anticuboctahedron]", "Ge": "12 Ni at 2.46 to 2.57 Å [anticuboctahedron]"}, "shortest_distances_of_other_pairs_Å": {"Ge–Ge": 3.62}, "lowest_mixture_of_other_formulas": [{"formula": "Ni31Ge12", "space_group": "P321", "share_of_atoms": 0.896, "formation_energy_eV_per_atom": -0.231, "structure_is_by_analogy": true}, {"formula": "Ni", "share_of_atoms": 0.104}], "energy_above_that_mixture_meV_per_atom": 1}, "measured": ["Measured on Ni3Ge (Pm-3m): formation enthalpy -117 kJ/mol."], "structure": {"origin_choice": 2, "cell": {"a": 4.068, "b": 5.075, "c": 4.272}, "sites": [["Ni", "2a", 0.25, 0.25, 0.1814], ["Ni", "4e", 0.25, 0.5009, 0.6804], ["Ge", "2b", 0.25, 0.75, 0.1857]], "relaxed_in": "r²SCAN", "before_relaxation": {"source": "a calculated one from the Alexandria database", "space_group": "Pmmn", "origin_choice": 2, "cell": {"a": 4.112, "b": 5.129, "c": 4.336}, "sites": [["Ni", "2a", 0.25, 0.25, 0.1789], ["Ni", "4e", 0.25, 0.501, 0.6775], ["Ge", "2b", 0.25, 0.75, 0.1824]]}}, "notes_on_the_results": {"notes": ["The crystal lies 38 meV per atom above another structure of this formula, one from the Materials Project in space group Pm-3m. That structure has a formation energy of −0.244 eV per atom and 11.0 Å³ per atom, and is listed with 4 atoms in its primitive cell. On its own mesh of k-points, that structure's gap is zero in r²SCAN. The Materials Project or the COD lists a sample in that space group.", "The relaxed crystal is itself among the listed phases, one built by analogy with a form of Ni₃Sn.", "No lower state came from starting with parallel or opposed spins."]}, "run_times": {"relaxation_and_ground_state": ["The learned potential PET-OMat, first guess at the structure, which DFT may not use (8 atoms): 8 s on 4 vCPUs (Intel Xeon).", "r²SCAN single point, 12 runs (8 atoms): from 11 s (96 k-points, spin-polarised) to 35 s (360 k-points, spin-polarised, light settings) on 4 vCPUs (AMD EPYC), summing to 4.3 min.", "r²SCAN relaxation (8 atoms, 420 k-points, 5 steps): 7 s on 16 vCPUs (AMD EPYC).", "r²SCAN single point with band energies (8 atoms, 490 k-points, bands at 408 k-points): 10 s on 16 vCPUs (AMD EPYC).", "Together these used 22 vCPU-minutes."]}}